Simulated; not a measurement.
{"formula": "CuAs2O6", "space_group": "C2/m", "property": "electric field gradients and quadrupole couplings", "method": {"name": "r²SCAN+U (U = 3 eV on Cu)", "program": "dft", "known_error": "In our tests on 74 crystals, none a known magnet or with a U, 83 quadrupole couplings lay typically 10% from the measured ones, but small ones can be far off, and in four salts with nearly degenerate d orbitals Fe's Mössbauer splittings were mostly 1.6 to 3 times too large."}, "notes": ["The gradients are for atoms at rest. Vzz is the tensor's principal value of largest size. A coupling is the size of eQVzz/h, for the isotope's tabulated quadrupole moment Q (Stone, IAEA, INDC(NDS)-0833, 2021). A site's number counts its element's sites in the structure's order.", "The gradients are those of the magnetic state, whose order, uneven filling of the orbitals or slight distortion can give a site a gradient or an asymmetry that the structure's symmetry forbids. Where it makes a site's atoms differ, the largest is given. An NQR line leaves out the hyperfine field of that order, which would split it.", "The remaining notes are on the crystal's structure and ground state.", "In our tests on ten oxides and oxychlorides of divalent Cu, the gap in r²SCAN with a U missed measured ones by 0.4 eV on average, and was from 1.0 too narrow to 0.4 too wide.", "r²SCAN+U can choose the wrong magnetic order, or give one to a crystal that really has none.", "With a U, an order of the d orbitals can distort a crystal far more than it really does."], "caution": "The crystal's structure or ground state is in some doubt; see the notes after the results.", "values": {"sites": {"Cu": {"Vzz_1e21_V_per_m2": 25.9, "asymmetry": 0.09, "Vzz_axis": "towards a neighbouring O", "isotope": "63Cu", "quadrupole_coupling_size_MHz": 138, "highest_NQR_line_MHz": 68.9}, "As": {"Vzz_1e21_V_per_m2": -3.08, "asymmetry": 0.62, "isotope": "75As", "quadrupole_coupling_size_MHz": 23.2, "highest_NQR_line_MHz": 12.3}, "O1": {"Vzz_1e21_V_per_m2": -14.2, "asymmetry": 0.22, "isotope": "17O", "quadrupole_coupling_size_MHz": 8.81, "highest_NQR_line_MHz": 2.62}, "O2": {"Vzz_1e21_V_per_m2": -13.4, "asymmetry": 0.52, "isotope": "17O", "quadrupole_coupling_size_MHz": 8.28, "highest_NQR_line_MHz": 2.37}}}, "structure": {"cell": {"a": 4.738, "b": 8.378, "c": 4.507, "beta": 94.78}, "sites": [["Cu", "2a", 0, 0, 0], ["As", "4h", 0, 0.3319, 0.5], ["O", "4i", 0.3474, 0, 0.2738], ["O", "8j", 0.1992, 0.182, 0.724]], "relaxed_in": "r²SCAN+U (U = 3 eV on Cu)", "starting_structure": "a calculated one, made by putting other elements into a structure from the Materials Project or the Crystallography Open Database and relaxing it with the learned potential PET-OMat"}, "ground_state": {"method": "r²SCAN+U", "program": "dft", "energy_above_hull_meV_per_atom": 0, "magnetic_order": "antiferromagnetic"}, "notes_on_the_results": {"notes": ["By Löwdin's projections, Cu's d orbitals hold 9.19 electrons, and dxy + dx²−y² − (dxz + dyz)/2 − dz² is +0.76, with z along the axis of Vzz. These counts move charge from anions to cations, so they compare only between sites with like neighbours, and to about 0.03 electron. A positive imbalance makes Vzz more positive, but uneven p orbitals, which aren't counted, often outweigh it.", "The remaining notes are on the crystal's structure and ground state.", "The crystal's relaxation began in space group P-31m with 9 atoms in the primitive cell, and didn't keep that symmetry.", "Learned potentials relaxed some other structures of this formula and put them higher, and DFT didn't calculate them, so one may still be lower.", "The electrons with a U may settle in several states, and this is the lowest that a search found in this cell."]}, "run_times": {"this_property": ["r²SCAN+U single point with electric field gradients (18 atoms, 256 k-points, spin-polarised): 18 s on 16 vCPUs (AMD EPYC).", "r²SCAN+U single point (18 atoms, 256 k-points, spin-polarised): 23 s on 16 vCPUs (AMD EPYC).", "Together these used 11 vCPU-minutes."]}}